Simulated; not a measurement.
{"formula": "C", "space_group": "P6_3/mmc", "property": "relaxed structure and formation energy", "method": {"name": "r²SCAN+rVV10", "program": "dft", "known_error": "On layered crystals in our tests, it missed measured formation enthalpies by 0.08 eV per atom and volumes by 1.9% on average."}, "notes": ["The hull is built from a list of measured and predicted phases of these elements, in the same method. Most of those were relaxed by a learned potential and then loosely by DFT, which in a few left the potential's cell as it was.", "A label such as C1 counts that element's sites, in the structure's order."], "caution": "Some of these results are doubtful; see the notes after them.", "values": {"formation_energy_eV_per_atom": 0.0, "energy_above_hull_meV_per_atom": 0, "cohesive_energy_eV_per_atom": 7.71, "band_gap_eV": 0.0, "states_at_fermi_level_per_eV_per_atom": 0.004, "unenhanced_sommerfeld_coefficient_mJ_per_K2_per_mol_of_atoms": 0.009, "density_g_per_cm3": 2.29, "volume_Å3_per_atom": 8.72, "magnetic_order": "none", "dimensions_of_bonding": 2, "is_polar": false, "nearest_neighbours_Å": {"C–C": 1.42}, "neighbours": {"C1": "3 C at 1.42 Å", "C2": "3 C at 1.42 Å"}}, "measured": ["Measured at an unlisted temperature: a = 2.464 Å and c = 6.711 Å (Trucano and Chen, Nature, 1975; COD 9011577). The relaxed volume is 1.2% smaller.", "The measured bulk modulus is 33.8 GPa, by high-pressure compression (quoted by Sun et al., Angewandte Chemie International Edition, 2020).", "The measured Debye temperature is 413 K, in the low-temperature limit (quoted by KnowledgeDoor's Elements Handbook).", "The measured heat capacity is 8.52 J/(K·mol of atoms), at 298 K (assessed by Robie and Hemingway, U.S. Geological Survey Bulletin 2131, 1995).", "The measured standard entropy is 5.74 J/(K·mol of atoms), at 298 K (assessed by Robie and Hemingway, U.S. Geological Survey Bulletin 2131, 1995).", "The measured thermal conductivity of the lattice is 6.5 W/(m K), along c, at room temperature, by time-domain thermoreflectance, on highly ordered pyrolytic graphite (Jiang et al., arXiv:1704.02358, 2017).", "The measured thermal conductivity of the lattice is 1900 ± 240 W/(m K), in the basal plane, at room temperature, by time-domain thermoreflectance, on highly ordered pyrolytic graphite (Jiang et al., arXiv:1704.02358, 2017).", "The measured highest zone-centre phonon that isn't an LO mode is 1588 cm⁻¹ (quoted by Mohr et al., arXiv:0705.2418, 2007).", "The measured Sommerfeld coefficient is 0.0138 mJ/K² per mole of formula units, below 1.2 K, from the heat capacity, on natural Madagascar graphite (quoted by Pérez-Castañeda et al., arXiv:1302.5664, 2013).", "The measured work function is 4.5 ± 0.1 eV, on the (0001) face, for a surface cleaved in ultrahigh vacuum, at room temperature, by ultraviolet photoemission spectroscopy, on highly ordered pyrolytic graphite (Kowalczyk et al., ACS Applied Materials & Interfaces, 2022).", "The measured energy to part the layers is 24.3 meV/Å², with a calculated correction from twisted to ABAB stacking, from 22 to 198 °C, by self-retraction of sheared flakes, on highly ordered pyrolytic graphite (Wang et al., Nature Communications, 2015).", "The measured elastic constants are C₁₁ = 1109 GPa, C₁₂ = 139 GPa and C₄₄ = 4.95 GPa, at room temperature, by inelastic x-ray scattering, on a single crystal (quoted by Yousefpour and Bhattacharya, arXiv:2612.09144, 2026).", "The measured elastic constant C₁₃ is 0 ± 3 GPa, by inelastic x-ray scattering, on a single crystal (quoted by Savini et al., arXiv:1008.3639, 2010).", "The measured elastic constant C₃₃ is 36.5 GPa (quoted by Gould et al., arXiv:1311.5899, 2013).", "Measured: Sommerfeld coefficient 0.0138 mJ/(K²·mol of atoms) (graphite).", "Measured: band gap 0.0 eV (graphite, 0 K).", "Measured: cohesive energy 7.39 eV per atom (graphite).", "Measured: cohesive energy 170.9 kcal/mol (graphite, heat of sublimation).", "Measured: density 2.25 g/cm³ (hexagonal (graphite)).", "Measured: density 2.3 g/cm³ (graphite, HOPG).", "Measured: density 2.25 g/cm³ (hexagonal, 293 K).", "Measured on C (diamond, Fd-3m): formation enthalpy 1.9 kJ/mol.", "Measured on C (diamond, Fd-3m): formation enthalpy 1.88 kJ/mol (298 K, relative to graphite).", "Measured: volume 8.82 Å³/atom (diffraction)."], "structure": {"cell": {"a": 2.455, "c": 6.679}, "sites": [["C", "2b", 0, 0, 0.25], ["C", "2c", "1/3", "2/3", 0.25]], "relaxed_in": "r²SCAN+rVV10", "before_relaxation": {"source": "a measured one from the Crystallography Open Database", "space_group": "P6_3/mmc", "cell": {"a": 2.464, "c": 6.711}, "sites": [["C", "2b", 0, 0, 0.25], ["C", "2c", "1/3", "2/3", 0.25]]}}, "notes_on_the_results": {"notes": ["DFT reaches this structure both by itself and after a learned potential has taken the relaxation's first steps. No distortion of lower symmetry was looked for, except any that an order of spins or orbitals brings, so the crystal may be unstable against one.", "The states at the Fermi level are averaged over about 0.1 eV. The mesh of k-points doesn't resolve so few, so they and the Sommerfeld coefficient are only rough.", "The strongest bonds, judged by their lengths, form layers, and the shortest contact between those is C–C at 3.34 Å.", "The formation energy is relative to graphite.", "Another structure of this formula, a measured one (COD 1200018) in space group R-3m, is level with the crystal, and has nearly the same volume.", "No moments survive from a start with parallel spins.", "It has no gap, as the valence and conduction bands overlap, by at least 0.03 eV.", "Its bands, in r²SCAN+rVV10, touch or overlap only slightly, and that functional can close a real gap."]}, "run_times": {"relaxation_and_ground_state": ["r²SCAN+rVV10 single point, 2 runs (4 atoms, spin-polarised): 9 s (324 k-points) and 10 s (243 k-points) on 4 vCPUs (Intel Xeon).", "r²SCAN+rVV10 relaxation, 3 runs (4 atoms): from 5 s (484 k-points, 4 steps) to 42 s (1,125 k-points, 9 steps) on 4 vCPUs (Intel Xeon), summing to 68 s.", "r²SCAN+rVV10 relaxation (4 atoms, 7,290 k-points, 4 steps): 7 s on 16 vCPUs (Intel Xeon).", "r²SCAN+rVV10 single point with band energies, 3 runs (4 atoms, 1,536 k-points): from 2 s (bands at 27 k-points) to 5 s (bands at 20 k-points) on 4 vCPUs (Intel Xeon), summing to 10 s.", "r²SCAN+rVV10 single point with band energies (4 atoms, 1,536 k-points, bands at 1,314 k-points): 3 s on 16 vCPUs (Intel Xeon).", "Together these used 9.1 vCPU-minutes."]}}